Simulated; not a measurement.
{"formula": "NbNi9As2", "space_group": "P4/mmm", "property": "plasma frequency and Fermi velocity", "method": {"name": "r²SCAN", "program": "The DFT code and BoltzTraP2 26.3.1", "known_error": "In our tests on 28 metals, its plasma frequencies missed the measured ones by 13% in the median and were mostly too high, most of all in the magnets Fe and FeSn, at 1.7 and 2.6 times the measured."}, "notes": ["BoltzTraP2 interpolated the bands from 355 irreducible k-points. The sums over the Fermi surface are at 300 K, without spin–orbit coupling. The plasma frequency is Drude's, unscreened. All electrons are taken to have one mean free path λ, which isn't calculated. Correlations that make electrons heavier are left out.", "These are the figures of the magnetic order that is given, and can change much with that order."], "caution": "The crystal's structure or ground state is in some doubt; see the notes after the results.", "values": {"plasma_frequency_eV": 2.54, "rms_fermi_velocity_1e5_m_per_s": 2.6, "resistivity_times_mean_free_path_1e-16_ohm_m2": 21.8, "lowest_plasma_frequency_eV": 2.04, "highest_plasma_frequency_eV": 2.76, "resistivity_times_mean_free_path_along_best_axis_1e-16_ohm_m2": 18.8, "resistivity_times_mean_free_path_along_worst_axis_1e-16_ohm_m2": 31.8, "spin_polarisation_of_current_percent": 47}, "structure": {"cell": {"a": 3.578, "c": 10.825}, "sites": [["Nb", "1a", 0, 0, 0], ["Ni", "1c", 0.5, 0.5, 0], ["Ni", "2e", 0, 0.5, 0.5], ["Ni", "2h", 0.5, 0.5, 0.3347], ["Ni", "4i", 0, 0.5, 0.1681], ["As", "2g", 0, 0, 0.3377]], "relaxed_in": "r²SCAN", "starting_structure": "a calculated one from the Alexandria database"}, "ground_state": {"method": "r²SCAN", "program": "dft", "energy_above_hull_meV_per_atom": 65, "magnetic_order": "ferromagnetic", "kind_of_order_is_decided_in_this_method": false}, "notes_on_the_results": {"notes": ["The plasma frequency is 2.76 eV in the ab plane and 2.04 along c, with a root mean square of 2.54.", "The resistivity times λ is 18.8 × 10⁻¹⁶ Ω m² in the ab plane and 31.8 along c, with a harmonic mean of 21.8.", "The mean plasma frequency is 2.18 eV for the majority spin and 1.31 eV for the minority spin, which add in squares. In these sums the two spins have 0.25 and 0.17 states per eV and atom, with root-mean-square velocities of 2.90 and 2.09 × 10⁵ m/s. With one relaxation time, the current's spin polarisation is 47%, in favour of the majority spin.", "The remaining notes are on the crystal's structure and ground state.", "The magnetic order is undecided, since the lowest states are too close to rank with confidence. DFT often gives a metal weak moments that the real one lacks, so this one's may not be real."]}, "run_times": {"this_property": ["r²SCAN single point with band energies, 5 runs (12 atoms, 784 k-points, spin-polarised): from 27 s to 41 s (both of those: bands at 320 k-points) on 16 vCPUs, summing to 2.8 min.", "BoltzTraP2, band interpolation and Boltzmann transport, 3 runs (12 atoms, 16 bands): from 6 s (60 irreducible k-points) to 7 s (156 irreducible k-points) on 4 vCPUs (AMD EPYC), summing to 19 s.", "Together these used 46 vCPU-minutes."]}}